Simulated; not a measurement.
{"formula": "Ca2RuGa", "space_group": "R3m", "property": "relaxed structure and formation energy", "method": {"name": "r²SCAN+rVV10", "program": "dft", "known_error": "On layered crystals in our tests, it missed measured formation enthalpies by 0.08 eV per atom and volumes by 1.9% on average. Its competing phases and elements may have used any of our builds. Put on one zero, their energies agreed within 0.13 meV per atom in nine of ten, but about one magnetic run in fifty ended in another state."}, "notes": ["A learned potential took the relaxation's first steps, and DFT finished it. No distortion of lower symmetry was looked for, except any that an order of spins or orbitals brings, so the crystal may be unstable against one.", "In our tests the cohesive energies of 22 transition metals missed by 0.4 eV per atom on average, and a compound carries its elements' errors in proportion.", "The states at the Fermi level are averaged over about 0.1 eV.", "A label such as Ca1 counts that element's sites, in the structure's order.", "The formation energy is relative to fcc Ca, hcp Ru and α-Ga.", "Our list of phases has no other structure of this formula, so none was compared."], "caution": "Some of these results are doubtful; see the notes after them.", "structure": {"cell": {"a": 4.206, "c": 21.863}, "sites": [["Ca", "3a", 0, 0, 0], ["Ca", "3a", 0, 0, 0.1748], ["Ru", "3a", 0, 0, 0.4205], ["Ga", "3a", 0, 0, 0.7541]], "relaxed_in": "r²SCAN+rVV10", "before_relaxation": {"source": "a calculated one from the Alexandria database", "space_group": "R3m", "cell": {"a": 4.301, "c": 20.883}, "sites": [["Ca", "3a", 0, 0, 0], ["Ca", "3a", 0, 0, 0.1769], ["Ru", "3a", 0, 0, 0.4214], ["Ga", "3a", 0, 0, 0.7553]]}}, "values": {"formation_energy_eV_per_atom": -0.215, "energy_above_hull_meV_per_atom": 92, "cohesive_energy_eV_per_atom": 3.75, "band_gap_eV": 0.0, "states_at_fermi_level_per_eV_per_atom": 0.6, "unenhanced_sommerfeld_coefficient_mJ_per_K2_per_mol_of_atoms": 1.42, "density_g_per_cm3": 3.73, "volume_Å3_per_atom": 27.92, "magnetic_order": "antiferromagnetic", "kind_of_order_is_decided_in_this_method": false, "net_moment_μB_per_formula_unit": 0.0, "dimensions_of_bonding": 2, "is_polar": true, "nearest_neighbours_Å": {"Ru–Ga": 2.43, "Ca–Ga": 3.09, "Ca–Ru": 3.09}, "neighbours": {"Ca1": "3 Ru at 3.09 Å and 3 Ga at 3.09 Å", "Ca2": "3 Ga at 3.09 Å and 3 Ru at 3.09 Å", "Ru": "3 Ga at 2.43 Å and 6 Ca at 3.09 Å", "Ga": "3 Ru at 2.43 Å and 6 Ca at 3.09 Å"}, "shortest_distances_of_other_pairs_Å": {"Ca–Ca": 3.82}, "lowest_mixture_of_other_formulas": [{"formula": "Ca28Ga11", "space_group": "Imm2", "share_of_atoms": 0.574, "formation_energy_eV_per_atom": -0.363, "structure_is_from": "the Materials Project"}, {"formula": "Ca3Ru2Ga3", "space_group": "Pnma", "share_of_atoms": 0.235, "formation_energy_eV_per_atom": -0.419, "structure_is_from": "Alexandria"}, {"formula": "Ru", "share_of_atoms": 0.191}], "energy_above_that_mixture_meV_per_atom": 92}, "notes_on_the_results": {"notes": ["The hull is built from a list of measured and predicted phases of these elements, in the same method. Most of those were relaxed by a learned potential and then loosely by DFT, which in a few left the potential's cell as it was. Unlike the crystal, the competing phases and elements weren't searched for opposed orders of spins that no one atom holds, which could lower some of them.", "The strongest bonds, judged by their lengths, form layers, and the shortest contact between those is Ca–Ca at 4.23 Å.", "The magnetic order is undecided, since the lowest states are too close to rank with confidence. Each spin is spread over several atoms or lies between them. The spin density's absolute value adds up to 0.49 μB per formula unit, and the moments within atomic spheres, without their signs, to 0.11. The state that counts as parallel spins has a net moment of 0.39 μB per formula unit. DFT often gives a metal weak moments that the real one lacks, so this one's may not be real.", "In its magnetic order, a distortion strains the crystal by up to 0.3% and shifts atoms by up to 0.01 Å, which is averaged out in the structure that is given.", "Another opposed order of its spins, which wasn't relaxed, may lie as low, and would have somewhat different moments and bands."]}, "run_times": {"relaxation_and_ground_state": ["The learned potential PET-MAD, first guess at the structure, which DFT may not use (4 atoms): 10 s on 4 vCPUs (AMD EPYC).", "r²SCAN+rVV10 single point, 8 runs: from 6 s (4 atoms, 338 k-points, light settings) to 28 s (4 atoms, 392 k-points, spin-polarised, light settings) on 4 vCPUs (AMD EPYC), summing to 1.9 min.", "r²SCAN+rVV10 single point, 2 runs (8 atoms, 196 k-points, spin-polarised, light settings): 19 to 27 s each on 16 vCPUs (AMD EPYC).", "r²SCAN+rVV10 relaxation, 3 runs (4 atoms, spin-polarised, 5 steps): from 18 s (392 k-points) to 61 s (2,048 k-points) on 16 vCPUs (AMD EPYC), summing to 2.3 min.", "r²SCAN+rVV10 single point, 9 runs (spin-polarised, light settings): from 12 s (4 atoms, 200 k-points) to 44 s (8 atoms, 100 k-points) on 4 vCPUs (Intel Xeon), summing to 3.6 min.", "r²SCAN+rVV10 single point, 3 runs (8 atoms, spin-polarised): from 2.8 min (1,024 k-points) to 13 min (3,136 k-points) on 16 vCPUs (Intel Xeon), summing to 27 min.", "r²SCAN+rVV10 single point, with its SCF unconverged (8 atoms, 1,024 k-points, spin-polarised): 65 min on 4 vCPUs (Intel Xeon).", "r²SCAN+rVV10 single point (8 atoms, 1,024 k-points, spin-polarised): 4.9 min on 16 vCPUs (Intel Xeon).", "r²SCAN+rVV10 relaxation (8 atoms, 1,024 k-points, spin-polarised, 5 steps): 3.4 min on 16 vCPUs (Intel Xeon).", "r²SCAN+rVV10 single point with band energies (8 atoms, 1,024 k-points, bands at 282 k-points, spin-polarised): 3.5 min on 16 vCPUs (Intel Xeon).", "Together these used 16 vCPU-hours."]}}